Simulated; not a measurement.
{"formula": "SrV2TeO8", "space_group": "C2/m", "property": "elastic stiffness", "method": {"name": "r²SCAN, from the stresses under strains of about 1% with the atoms relaxed, at 0 K", "program": "dft", "known_error": "In our tests of r²SCAN on semiconductors and insulators without moments, the bulk modulus was typically 6% from the measured one (167 crystals), and the shear modulus 4%, mostly too high (57)."}, "notes": ["The constants are the independent ones, in Voigt's notation, with x along a and y in the plane of a and b.", "The first three moduli are a polycrystal's, as Hill's means of Reuss's and Voigt's bounds, and they give the sound speeds and the Debye temperature. The hydrostatic bulk modulus is a single crystal's, in the limit of zero pressure. The minimum conductivity is Cahill's estimate of what vibrations alone would carry in the same solid fully disordered, at high temperature, and isn't the crystal's.", "An elastically stable crystal can still have unstable vibrations.", "The values leave out spin–orbit coupling.", "The remaining notes are on the crystal's structure and ground state.", "The gap in r²SCAN is typically 20 to 30% too narrow, by our tests."], "caution": "Some of these results are doubtful; see the notes after them.", "structure": {"cell": {"a": 8.666, "b": 5.786, "c": 7.491, "beta": 91.66}, "sites": [["Sr", "2a", 0, 0, 0], ["V", "4i", 0.3701, 0, 0.7271], ["Te", "2c", 0, 0, 0.5], ["O", "4i", 0.2409, 0, 0.5507], ["O", "4i", 0.284, 0, 0.9199], ["O", "8j", 0.0189, 0.2463, 0.2851]], "relaxed_in": "r²SCAN", "starting_structure": "a calculated one from the Alexandria database"}, "values": {"bulk_modulus_GPa": 51.2, "shear_modulus_GPa": 27.7, "young_modulus_GPa": 70.5, "poisson_ratio": 0.27, "elastically_stable": true, "elastic_constants_GPa": {"C11": 58.8, "C12": 34.5, "C13": 24.6, "C22": 147, "C23": 61.0, "C33": 103, "C44": 43.3, "C55": 29.3, "C66": 18.5, "C15": -17.0, "C25": -10.3, "C35": -6.1, "C46": -8.0}, "density_g_per_cm3": 3.94, "hydrostatic_bulk_modulus_GPa": 41.5, "bulk_modulus_bounds_GPa": [41.5, 60.9], "shear_modulus_bounds_GPa": [24.7, 30.8], "universal_anisotropy_index": 1.7, "bulk_over_shear_modulus": 1.85, "young_moduli_along_x_y_z_GPa": [42.1, 103, 75.2], "linear_compressibilities_along_x_y_z_per_TPa": [17.3, 1.26, 5.53], "longitudinal_sound_speed_km_per_s": 4.73, "transverse_sound_speed_km_per_s": 2.65, "mean_sound_speed_km_per_s": 2.95, "debye_temperature_K": 352, "minimum_lattice_thermal_conductivity_W_per_m_K": 0.89}, "ground_state": {"method": "r²SCAN", "program": "dft", "energy_above_hull_meV_per_atom": 60, "magnetic_order": "none"}, "notes_on_the_results": {"notes": ["The crystal is so anisotropic that its polycrystal's bulk modulus, and what follows from that, is only a rough guide.", "The remaining notes are on the crystal's structure and ground state.", "The crystal lies 60 meV per atom above another structure of this formula, in space group P-1."]}, "run_times": {"this_property": ["r²SCAN relaxation in a fixed cell for the elastic constants, 9 runs (12 atoms, 100 k-points): from 8 s (5 steps) to 16 s (6 steps) on 16 vCPUs (AMD EPYC), summing to 1.9 min."]}}